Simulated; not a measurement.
{"formula": "LaAsTe", "space_group": "Pnma", "property": "vacancy", "of": {"defect": "As vacancy", "charge": 0}, "method": {"name": "r²SCAN+rVV10 supercell, relaxed in a fixed cell", "program": "dft", "known_error": "In 25 pure metals the vacancy's energy was 0.3 eV from the measured one on average and up to 1.1 eV off, and five vacancies other than O's in compounds with a gap were 0.2 to 1.1 eV too low; no alloy or metallic compound was checked, and of magnetic compounds only two oxides, whose O vacancies were 0.3 and 0.9 eV too high."}, "notes": ["It is in a supercell of 72 atoms that repeats every 13.0 Å.", "In the compound the chemical potential of As is at most its element's, and wherever it is lower, the vacancy costs less by as much.", "This functional tends to spread holes that may really be localised, with a distortion and a deep level, and no starting structure was made to localise a single one.", "Only the neutral defect was calculated, though in a crystal with a gap a charged one may cost less.", "The values leave out spin–orbit coupling."], "caution": "The crystal's structure or ground state is in some doubt; see the notes after the results.", "structure": {"cell": {"a": 7.902, "b": 4.179, "c": 10.343}, "sites": [["La", "4c", 0.2233, 0.25, 0.1559], ["As", "4c", 0.0879, 0.25, 0.4615], ["Te", "4c", 0.0919, 0.25, 0.8491]], "relaxed_in": "r²SCAN+rVV10", "starting_structure": "a measured one from the Crystallography Open Database"}, "values": {"formation_energy_with_its_atom_put_in_its_element_eV": 1.56, "the_same_with_no_atom_moved_eV": 1.87, "element_as": "grey As (space group R-3m)", "change_of_net_moment_muB": 0.9}, "ground_state": {"method": "r²SCAN+rVV10", "program": "dft", "energy_above_hull_meV_per_atom": 0, "magnetic_order": "none"}, "notes_on_the_results": {"notes": ["Relaxing moves the nearest atoms: 2 As by 0.08 Å outwards; 1 La by 0.14 Å inwards.", "The crystal's gap in r²SCAN+rVV10 is 0.22 eV, and the vacancy leaves 1.0 holes in the valence band or near it.", "A learned potential (PET-OMat) gave DFT its first guess, and found no other low minimum by pushing the atoms around this vacancy.", "The remaining notes are on the crystal's structure and ground state.", "In r²SCAN+rVV10, a gap as narrow as this crystal's is often half the real one, or less."]}, "run_times": {"this_property": ["The learned potential PET-OMat, relaxations of a supercell with a vacancy (71 atoms, 1 defect position): 29 s on 16 vCPUs (AMD EPYC).", "r²SCAN+rVV10 relaxation in a fixed cell, 3 runs (9 k-points): from 69 s (71 atoms, 4 steps) to 3.0 min (71 atoms, spin-polarised, 5 steps) on 16 vCPUs (AMD EPYC), summing to 5.4 min.", "r²SCAN+rVV10 single point, 5 runs: from 10 s (12 atoms, 162 k-points) to 3.6 min (71 atoms, 3×3×3 k-mesh, spin-polarised) on 16 vCPUs (AMD EPYC), summing to 8.7 min.", "r²SCAN+rVV10 single point (12 atoms, 54 k-points): 8 s on 4 vCPUs (AMD EPYC).", "Together these used 3.9 vCPU-hours.", "Its runs, timed or not, include those on the perfect crystal, but not any shared ones behind its element's energy."]}}